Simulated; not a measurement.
{"formula": "Y2MgCoO6", "space_group": "P2_1/c", "property": "infrared spectrum", "method": {"name": "r²SCAN+U (U = 2.3 eV on Co), from the harmonic vibrations at Γ and the Born charges, with those charges from Berry phases, and with the electronic permittivity in HSE06", "program": "dft", "known_error": "In our tests of r²SCAN on 200 measured infrared and Raman lines of 41 crystals, half of the frequencies were within 1.6% and nine in ten within 7%, soft ones worst, but no intensity was compared with a measurement; none of those tests was on a magnet."}, "notes": ["In our tests HSE06's electronic permittivity was 5% below the measured one in MnO, and 7 to 25% below PBEsol+U's in four oxides.", "By symmetry, the optical modes are 12Ag + 12Bg, seen in Raman spectra alone; and 17Au + 16Bu, seen in infrared spectra alone.", "Only a few kinds of bond are examined in naming a mode's motion, so it may also stretch others.", "The lines are at their harmonic, transverse frequencies. Stability away from Γ wasn't calculated. Intensities are areas, averaged over directions and for a mole of the formula as it's written. A relative one has the largest as 100, and is null where symmetry forbids the line. Brackets give the direction of the field that is absorbed. Only the main shares of the kinetic energy are given.", "The remaining notes are on the crystal's structure and ground state.", "In our tests on oxides, the gap in r²SCAN with a U missed measured ones by 0.5 eV on average, and was about as often too wide as too narrow.", "r²SCAN+U can choose the wrong magnetic order, or give one to a crystal that really has none."], "caution": "Some of these results are doubtful; see the notes after them.", "structure": {"cell": {"a": 5.219, "b": 5.494, "c": 9.104, "beta": 124.88}, "sites": [["Y", "4e", 0.2659, 0.0667, 0.7488], ["Mg", "2a", 0, 0, 0], ["Co", "2d", 0.5, 0, 0.5], ["O", "4e", 0.1617, 0.0318, 0.2608], ["O", "4e", 0.2563, 0.6892, 0.0491], ["O", "4e", 0.3693, 0.2108, 0.054]], "relaxed_in": "r²SCAN+U (U = 2.3 eV on Co)", "starting_structure": "a calculated one from the Alexandria database"}, "values": {"infrared_active_lines": 33, "strongest_line_cm-1": 496, "its_intensity_km_per_mol": 929, "total_intensity_km_per_mol": 7956, "highest_polar_longitudinal_frequency_cm-1": 716, "lines": [{"frequency_cm-1": 116, "symmetry": "Au (∥ b)", "relative_intensity": 0, "raman_active": false, "kinetic_energy": "Y 77%"}, {"frequency_cm-1": 141, "symmetry": "Bg", "relative_intensity": null, "raman_active": true, "kinetic_energy": "Y 95%"}, {"frequency_cm-1": 146, "symmetry": "Ag", "relative_intensity": null, "raman_active": true, "kinetic_energy": "Y 91%"}, {"frequency_cm-1": 156, "symmetry": "Au (∥ b)", "relative_intensity": 2, "raman_active": false, "kinetic_energy": "Y 81%"}, {"frequency_cm-1": 172, "symmetry": "Bu (⊥ b)", "relative_intensity": 2, "raman_active": false, "kinetic_energy": "Y 71%, Co 16%"}, {"frequency_cm-1": 173, "symmetry": "Ag", "relative_intensity": null, "raman_active": true, "kinetic_energy": "Y 84%, O 16%"}, {"frequency_cm-1": 175, "symmetry": "Ag", "relative_intensity": null, "raman_active": true, "kinetic_energy": "Y 92%"}, {"frequency_cm-1": 189, "symmetry": "Bg", "relative_intensity": null, "raman_active": true, "kinetic_energy": "Y 74%, O 26%"}, {"frequency_cm-1": 195, "symmetry": "Bu (⊥ b)", "relative_intensity": 57, "raman_active": false, "kinetic_energy": "O 45%, Y 36%"}, {"frequency_cm-1": 205, "symmetry": "Au (∥ b)", "relative_intensity": 0, "raman_active": false, "kinetic_energy": "O 42%, Co 26%, Y 20%"}, {"frequency_cm-1": 210, "symmetry": "Bg", "relative_intensity": null, "raman_active": true, "kinetic_energy": "Y 94%"}, {"frequency_cm-1": 213, "symmetry": "Bu (⊥ b)", "relative_intensity": 63, "raman_active": false, "kinetic_energy": "Y 40%, O 37%, Co 16%"}, {"frequency_cm-1": 219, "symmetry": "Bu (⊥ b)", "relative_intensity": 25, "raman_active": false, "kinetic_energy": "Co 34%, Y 25%, O 22%"}, {"frequency_cm-1": 243, "symmetry": "Au (∥ b)", "relative_intensity": 45, "raman_active": false, "kinetic_energy": "Y 42%, O 25%, Co 24%"}, {"frequency_cm-1": 257, "symmetry": "Bg", "relative_intensity": null, "raman_active": true, "kinetic_energy": "O 86%"}, {"frequency_cm-1": 270, "symmetry": "Au (∥ b)", "relative_intensity": 7, "raman_active": false, "kinetic_energy": "Co 58%, O 25%"}, {"frequency_cm-1": 274, "symmetry": "Ag", "relative_intensity": null, "raman_active": true, "kinetic_energy": "O 79%, Y 21%"}, {"frequency_cm-1": 303, "symmetry": "Ag", "relative_intensity": null, "raman_active": true, "kinetic_energy": "O 95%"}, {"frequency_cm-1": 304, "symmetry": "Bg", "relative_intensity": null, "raman_active": true, "kinetic_energy": "O 95%"}, {"frequency_cm-1": 307, "symmetry": "Au (∥ b)", "relative_intensity": 1, "raman_active": false, "kinetic_energy": "O 75%"}, {"frequency_cm-1": 320, "symmetry": "Au (∥ b)", "relative_intensity": 27, "raman_active": false, "kinetic_energy": "Mg 61%, O 34%"}, {"frequency_cm-1": 338, "symmetry": "Bu (⊥ b)", "relative_intensity": 23, "raman_active": false, "kinetic_energy": "O 73%, Mg 21%"}, {"frequency_cm-1": 341, "symmetry": "Ag", "relative_intensity": null, "raman_active": true, "kinetic_energy": "O 98%"}, {"frequency_cm-1": 346, "symmetry": "Bg", "relative_intensity": null, "raman_active": true, "kinetic_energy": "O 91%"}, {"frequency_cm-1": 346, "symmetry": "Au (∥ b)", "relative_intensity": 3, "raman_active": false, "kinetic_energy": "O 72%, Mg 18%"}, {"frequency_cm-1": 350, "symmetry": "Bu (⊥ b)", "relative_intensity": 9, "raman_active": false, "kinetic_energy": "Mg 60%, O 18%"}, {"frequency_cm-1": 375, "symmetry": "Bu (⊥ b)", "relative_intensity": 27, "raman_active": false, "kinetic_energy": "Mg 61%, O 24%, Co 16%"}, {"frequency_cm-1": 379, "symmetry": "Au (∥ b)", "relative_intensity": 9, "raman_active": false, "kinetic_energy": "Mg 56%, O 31%"}, {"frequency_cm-1": 384, "symmetry": "Bu (⊥ b)", "relative_intensity": 37, "raman_active": false, "kinetic_energy": "Mg 41%, O 41%, Co 15%"}, {"frequency_cm-1": 395, "symmetry": "Bu (⊥ b)", "relative_intensity": 7, "raman_active": false, "kinetic_energy": "O 67%, Co 17%"}, {"frequency_cm-1": 397, "symmetry": "Au (∥ b)", "relative_intensity": 26, "raman_active": false, "kinetic_energy": "Mg 63%, O 25%"}, {"frequency_cm-1": 410, "symmetry": "Bg", "relative_intensity": null, "raman_active": true, "kinetic_energy": "O 97%"}, {"frequency_cm-1": 416, "symmetry": "Ag", "relative_intensity": null, "raman_active": true, "kinetic_energy": "O 96%"}, {"frequency_cm-1": 433, "symmetry": "Au (∥ b)", "relative_intensity": 25, "raman_active": false, "kinetic_energy": "O 55%, Co 28%, Mg 16%"}, {"frequency_cm-1": 435, "symmetry": "Ag", "relative_intensity": null, "raman_active": true, "kinetic_energy": "O 99%", "motion": "stretches Co–O"}, {"frequency_cm-1": 448, "symmetry": "Au (∥ b)", "relative_intensity": 82, "raman_active": false, "kinetic_energy": "O 72%, Co 25%"}, {"frequency_cm-1": 454, "symmetry": "Bu (⊥ b)", "relative_intensity": 1, "raman_active": false, "kinetic_energy": "Mg 47%, O 26%, Co 24%"}, {"frequency_cm-1": 462, "symmetry": "Bg", "relative_intensity": null, "raman_active": true, "kinetic_energy": "O 98%", "motion": "stretches Co–O"}, {"frequency_cm-1": 478, "symmetry": "Bu (⊥ b)", "relative_intensity": 56, "raman_active": false, "kinetic_energy": "O 70%, Co 26%"}, {"frequency_cm-1": 484, "symmetry": "Ag", "relative_intensity": null, "raman_active": true, "kinetic_energy": "O 100%"}, {"frequency_cm-1": 490, "symmetry": "Au (∥ b)", "relative_intensity": 9, "raman_active": false, "kinetic_energy": "O 80%"}, {"frequency_cm-1": 494, "symmetry": "Ag", "relative_intensity": null, "raman_active": true, "kinetic_energy": "O 99%"}, {"frequency_cm-1": 496, "symmetry": "Bu (⊥ b)", "relative_intensity": 100, "raman_active": false, "kinetic_energy": "O 64%, Co 32%"}, {"frequency_cm-1": 507, "symmetry": "Bg", "relative_intensity": null, "raman_active": true, "kinetic_energy": "O 99%"}, {"frequency_cm-1": 510, "symmetry": "Ag", "relative_intensity": null, "raman_active": true, "kinetic_energy": "O 100%"}, {"frequency_cm-1": 523, "symmetry": "Bu (⊥ b)", "relative_intensity": 5, "raman_active": false, "kinetic_energy": "O 96%"}, {"frequency_cm-1": 528, "symmetry": "Au (∥ b)", "relative_intensity": 14, "raman_active": false, "kinetic_energy": "O 73%, Mg 22%"}, {"frequency_cm-1": 546, "symmetry": "Bg", "relative_intensity": null, "raman_active": true, "kinetic_energy": "O 100%"}, {"frequency_cm-1": 554, "symmetry": "Bu (⊥ b)", "relative_intensity": 2, "raman_active": false, "kinetic_energy": "O 86%", "motion": "stretches Co–O"}, {"frequency_cm-1": 568, "symmetry": "Au (∥ b)", "relative_intensity": 48, "raman_active": false, "kinetic_energy": "O 91%", "motion": "stretches Co–O"}, {"frequency_cm-1": 596, "symmetry": "Bu (⊥ b)", "relative_intensity": 55, "raman_active": false, "kinetic_energy": "O 86%", "motion": "stretches Co–O"}, {"frequency_cm-1": 597, "symmetry": "Au (∥ b)", "relative_intensity": 0, "raman_active": false, "kinetic_energy": "O 78%, Co 20%", "motion": "stretches Co–O"}, {"frequency_cm-1": 605, "symmetry": "Bu (⊥ b)", "relative_intensity": 81, "raman_active": false, "kinetic_energy": "O 84%", "motion": "stretches Co–O"}, {"frequency_cm-1": 621, "symmetry": "Bg", "relative_intensity": null, "raman_active": true, "kinetic_energy": "O 98%", "motion": "stretches Co–O"}, {"frequency_cm-1": 634, "symmetry": "Au (∥ b)", "relative_intensity": 5, "raman_active": false, "kinetic_energy": "O 75%, Co 25%", "motion": "stretches Co–O"}, {"frequency_cm-1": 646, "symmetry": "Bg", "relative_intensity": null, "raman_active": true, "kinetic_energy": "O 99%", "motion": "stretches Co–O"}, {"frequency_cm-1": 667, "symmetry": "Ag", "relative_intensity": null, "raman_active": true, "kinetic_energy": "O 100%", "motion": "stretches Co–O"}]}, "ground_state": {"method": "r²SCAN+U", "program": "dft", "energy_above_hull_meV_per_atom": 16, "magnetic_order": "antiferromagnetic"}, "notes_on_the_results": {"notes": ["The second strongest line, at 448 cm⁻¹, is 82% as strong as the strongest, so a small error could make them change places.", "The Born charges, as means over directions and each element's atoms, are 3.87 for Y, 2.55 for Mg, 2.98 for Co and −2.21 for O. A line's dipole needn't follow from the mean Born charges, since their principal values run from −3.12 to −1.51 for O."]}, "run_times": {"this_property": ["r²SCAN+U finite-difference Γ-point phonons with their ground state (40 atoms, 36 k-points, spin-polarised): 37 min on 16 vCPUs (AMD EPYC).", "r²SCAN+U single point with Berry-phase polarisation, 31 runs (40 atoms, 96 k-points, spin-polarised): 74 s to 4.3 min each on 16 vCPUs, summing to 70 min.", "HSE06 single point (40 atoms, 12 k-points, spin-polarised): 30 min on 16 vCPUs (Intel Xeon).", "HSE06 DFPT permittivity and Born charges with their ground state (40 atoms, 12 k-points, further k-points of its own for the field's response, spin-polarised): 23 min on 32 vCPUs (Intel Xeon).", "Together these used 49 vCPU-hours."]}}